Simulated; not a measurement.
{"formula": "Pd5SnSe2", "space_group": "I4/mmm", "property": "band gap", "method": {"name": "HSE06, without phonons or spin–orbit coupling, but for the values that name the coupling", "program": "dft", "known_error": "In our tests HSE06 closed several narrow gaps, of up to 0.3 eV, and an optical one of 0.75 eV. A zero can also be false where the real crystal has a lower symmetry."}, "notes": ["The calculation keeps the crystal's symmetry, so it could miss a gap that needs orbitals or charges to order, or atoms to pair."], "structure": {"cell": {"a": 3.973, "c": 18.245}, "sites": [["Pd", "2a", 0, 0, 0], ["Pd", "8g", 0, 0.5, 0.1091], ["Sn", "2b", 0, 0, 0.5], ["Se", "4e", 0, 0, 0.1923]], "relaxed_in": "r²SCAN+rVV10", "starting_structure": "a calculated one from the Alexandria database"}, "values": {"band_gap_eV": 0.0, "band_gap_with_spin_orbit_eV": 0.0}, "ground_state": {"method": "r²SCAN+rVV10", "program": "dft", "energy_above_hull_meV_per_atom": 31, "band_gap_eV": 0.0, "band_gap_with_spin_orbit_eV": 0.0, "magnetic_order": "none"}, "notes_on_the_results": {"notes": ["When HSE06 is made self-consistent with spin–orbit coupling, there is still no gap."]}, "run_times": {"this_property": ["HSE06 single point with band energies (8 atoms, 147 k-points, bands at 9 k-points): 2.4 min on 16 vCPUs (AMD EPYC).", "HSE06 single point (8 atoms, 147 k-points): 28 s on 16 vCPUs (AMD EPYC).", "r²SCAN+SOC single point with band energies (8 atoms, 243 k-points, with a search for the band edges over many further k-points): 14 s on 16 vCPUs (AMD EPYC).", "HSE06+SOC single point with band energies (8 atoms, 147 k-points, bands at 5 k-points): 2.5 min on 32 vCPUs (AMD EPYC).", "r²SCAN single point (8 atoms, 64 k-points): 5 s on 4 vCPUs (AMD EPYC).", "r²SCAN single point (8 atoms, 675 k-points): 19 s on 4 vCPUs (AMD EPYC).", "r²SCAN single point with band energies (8 atoms, 400 k-points, bands at 157 k-points): 24 s on 4 vCPUs (AMD EPYC).", "Together these used 2.2 vCPU-hours."]}}